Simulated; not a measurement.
{"fragment": "Cl", "formula": "Cl", "covered_by": "CH3O*, 12 in the cell, or 7.8 a nm²", "face": "NbSi₂(10-12)", "about": "Part of a network of reactions for the thermal atomic layer deposition of NbSi2 on itself. The slab was cut from the crystal at rev-vdW-DF2's lattice (a = 4.810, c = 6.607 Å), and is 7.6 Å thick, with its lowest 52% of atoms held and Si outermost. In rev-vdW-DF2 it had the lowest surface energy, by only 1 to 3%, of 24 endings of 6 low-index faces that aren't polar, each in its smallest cell, at chemical potentials midway between those of the film's equilibria with its two neighbouring solids. In rev-vdW-DF2's tests of this slab with Cl, CO and an adatom, a finer k-mesh than the energies' moved an energy of adsorption by up to 0.006 eV (0.5%), a wider cell (where the site was the same) by 0.01 eV (1.0%), and more held layers by 0.03 eV (2.5%), where the percentages are of those energies' mean size.", "method": "Plane-wave PAW DFT in our DFT code. rev-vdW-DF2 made the structures and vibrations, from starts that learned potentials proposed, and r²SCAN+rVV10, optB88-vdW and RPBE are single points on those structures. optB88-vdW is close kin to rev-vdW-DF2, so their agreement shows little. RPBE has no dispersion, so it binds large fragments too weakly, to the slab and to each other. A star marks what is adsorbed. Energies are electronic, with no zero-point energy unless they say so. PET-MAD ran with D3 dispersion. The slab is Nb27Si60, with its lowest 45 atoms held, in a cell of 1.53 nm² by 25 Å, with a dipole correction. Its k-mesh is 2×2 shifted for structures and 3×3 shifted for energies, which are extrapolated from a Gaussian smearing of 0.2 eV. Each energy had a search for lower electronic states. rev-vdW-DF2's also tested for a magnet, and the other methods have spin only where it found one. In a bond or a structure the slab's atoms are marked (s) and the layer's (l), and z is from the slab's highest atom under the layer alone. Atoms count as bonded within 1.22 times the sum of their covalent radii plus 0.1 Å, and hollows of different stacking aren't told apart. Wavenumbers are with the slab held still, so by the reduced mass the stretch of a bond to one of its atoms is too low, by up to about half where that atom is much the lighter. The layer is held still too, so the stretch of a heavy atom's bond to one of its light atoms can be several times too low. The layer's copies are spectators, and whatever the equation names is added to them. Every structure has that same count, which stay whole on the slab but are arranged anew, and its energy is taken against the layer alone, as its own search arranged it, which needn't be the lowest way. What is added can squeeze the spectators into the rest of a small cell, which can cost more than on a wide face at this coverage. Only a metal atom that is added, bare or in a complex, may bond to spectators, and not if one of its ligands is their like. Any other bond to one counts as another species, and so as another step. Whether such a layer would form, or last at a process's temperature, isn't tested here.", "the_layer_alone_in_rev-vdW-DF2": {"copies_by_their_bonds": {"O to 1 Nb and 1 Si": 9, "O to 1 Si": 3}, "it_rebuilds_the_face": "It moves atoms of the slab by up to about 1.1 Å."}, "known_errors": ["Against 9 binding energies of H, O and small molecules on Ru, Rh and Ir, derived from measurements, the mean absolute error was 0.33 eV (29% of the mean size) in rev-vdW-DF2, 0.49 (43%) in r²SCAN+rVV10, 0.33 (29%) in optB88-vdW and 0.29 (25%) in RPBE. In rev-vdW-DF2, all of them were too strong. RPBE's error is mostly that of NH₃ and two alkanes, which it binds too weakly or not at all. In rev-vdW-DF2, 7 differences between them of over 0.2 eV (0.61 on average) were 25% off, and 100% had the right sign. So rev-vdW-DF2 missed our pass mark (0.2 eV and 25%, with differences under 50% off and 85% right in sign). Trends between faces are barely tested. No measured case had a halogen, a precursor or a large ligand, or was on Mo or a compound.", "That check is of clean faces. Among spectators only two values were checked, water's binding among O on Ru and CO's barrier to burning among O on Rh (with 0.44 of a layer, against the measured 0.5), and the mean absolute error was 0.18 eV (20% of the mean size) in rev-vdW-DF2, 0.33 (37%) in r²SCAN+rVV10, 0.18 (21%) in optB88-vdW and 0.27 (30%) in RPBE. These are too few for a pass.", "A lower arrangement may exist. A fragment that is no step's reactant has seldom had such a start.", "Of 161 random states and tops on covered faces, a search twice as long from another seed found one lower by over 0.1 eV for 29 (18%), by 1.12 eV at most, and only a higher one for 25. It found one for 1 of the 2 that had none.", "In 14 random cases with no spin in the narrower cells, VASP's r²SCAN+rVV10 gave the saddles' heights over their two ends within 0.008 eV of this program's on average (1.0% of their mean size), and 0.04 eV at worst."], "search": "The learned potential PET-MAD relaxed 118 starts, and then 64 changes to the lowest. Some were set aside, as one of the slab's atoms left its site (2 starts). Another learned potential relaxed the lowest again. DFT relaxed 5 of the proposed structures.", "reaction": "Cl(g) → Cl*", "its_energy_eV": {"covered": {"rev-vdW-DF2": -2.96, "r²SCAN+rVV10": -2.94, "optB88-vdW": -2.97, "RPBE": -2.19, "range": "0.78 eV, 28% of their mean size (0.03 eV without RPBE)", "signs": "agree"}, "clean": {"rev-vdW-DF2": -3.73, "r²SCAN+rVV10": -3.81, "optB88-vdW": -3.67, "RPBE": -3.22}}, "rise_from_the_clean_face_eV": {"rev-vdW-DF2": 0.77, "r²SCAN+rVV10": 0.87, "optB88-vdW": 0.7, "RPBE": 1.03, "range": "0.33 eV, 39% of their mean size (0.17 eV without RPBE)", "signs": "agree"}, "in_rev-vdW-DF2": {"bonded": "Cl to 2 Nb", "bonded_on_the_clean_face": "Cl to 1 Nb and 1 Si", "bonds_to_the_slab_Å": {"Cl1–Nb(s)": [2.68, 2.71]}, "bader_charge_e": -0.62, "work_function_eV": {"the_layer_alone": 2.75, "with_it": 2.94}, "wavenumbers_cm-1": "139 185 217", "to_the_nearest_spectators_Å": ["Cl1–H(l) 2.63", "Cl1–H(l) 2.68", "Cl1–H(l) 2.80"], "structure_Å": "Cl1 0.00 0.00 0.68; Nb(s) -0.09 1.44 -1.58; Nb(s) 1.27 -1.42 -1.25; H(l) -0.83 2.23 1.80; H(l) 2.18 -1.01 1.88; H(l) 1.70 1.74 2.07"}, "notes_on_the_results": {"doubts": ["Cl*, with the layer, moves an atom of the slab by about 1.13 Å, so it doesn't simply lie on the face as that was cut."]}, "run_times": ["a search for a fragment's layers with the learned potential PET-MAD (197 atoms): 9,747 s on 16 vCPUs (AMD EPYC).", "anneals by molecular dynamics, and relaxations with a learned potential, and not DFT (147 atoms): 68 s on one shared H100.", "relaxations with a learned potential, and not DFT, 2 runs (147 to 148 atoms): 2 to 3 s each on one shared H100.", "rev-vdW-DF2 relaxation of a slab in our DFT code, 10 runs (147 to 148 atoms): 166 to 407 s each on 16 vCPUs (AMD EPYC, Intel Xeon).", "rev-vdW-DF2 single point on a slab in our DFT code, with a search for lower electronic states, 4 runs (147 to 148 atoms): 52 to 472 s each on 16 vCPUs (AMD EPYC, Intel Xeon).", "a search for a fragment's poses with the learned potential PET-MAD (88 atoms): 86 s on 16 vCPUs (AMD EPYC).", "a search for a fragment's poses among spectators with the learned potential PET-MAD (148 atoms): 927 s on 16 vCPUs (AMD EPYC).", "r²SCAN+rVV10 single point on a slab in our DFT code, with a search for lower electronic states, 2 runs (147 to 148 atoms): 163 to 360 s each on 16 vCPUs (AMD EPYC).", "optB88-vdW single point on a slab in our DFT code, with a search for lower electronic states, 2 runs (147 to 148 atoms): 86 to 103 s each on 16 vCPUs (AMD EPYC, Intel Xeon).", "RPBE single point on a slab in our DFT code, with a search for lower electronic states, 2 runs (147 to 148 atoms): 70 to 92 s each on 16 vCPUs (AMD EPYC, Intel Xeon).", "rev-vdW-DF2 force constants of an adsorbate by finite differences in our DFT code (148 atoms): 292 s on 16 vCPUs (Intel Xeon)."]}